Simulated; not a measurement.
{"formula": "CaMgCd4", "space_group": "C2/m", "property": "optical response and colour of a metal", "method": {"name": "r²SCAN", "program": "dft", "known_error": "In our tests on 21 metals, its reflectance near 633 nm missed the measured one by 4 percentage points in the median, but by 19 to 28 in copper, TiN and AuAl₂, and in an earlier test by 38 in VN."}, "notes": ["The spectrum is that of independent particles, without local fields or spin–orbit coupling. The free electrons' damping isn't calculated, but taken as 0.1 eV. The transitions between bands are smeared by 0.1 eV, and their lifetimes, which would smooth peaks and dips, are left out.", "A reflectance is a flat surface's at normal incidence, and the colour is that of its mirror reflection in daylight. They and ε are means over polarisations. The film is free-standing and has that mean ε, and the sunlight is AM1.5G. The sphere is far smaller than the wavelength, and a value for a range is a mean over photon energy.", "The lowest plasmon is taken as the first energy at which ε₁ rises through zero with an ε₂ under 2, or under 5 if that zero is sharp. The strongest peak of energy loss can lie far higher. Over 8 eV ε₁ often grazes zero, so the plasmon can be many eV wide, and another zero could have counted. Its energy hasn't been tested against measurement."], "values": {"unscreened_plasma_energy_of_free_electrons_eV": 6.32, "least_unscreened_plasma_energy_over_polarisations_eV": 6.19, "polarisation_of_plasmon_and_onset": "none, as they are those of the mean ε", "lowest_plasmon_eV": 8.55, "interband_onset_eV": null, "reflectance_percent": {"450 nm": 75, "550 nm": 74, "633 nm": 73, "650 nm": 73}, "permittivity_at_633_nm": {"ε1": -17, "ε2": 18}, "interband_ε2": {"0.5 eV": 70, "0.75 eV": 32, "1 eV": 22, "1.25 eV": 36, "1.5 eV": 28, "2 eV": 17, "3 eV": 5.5, "5 eV": 3.1}, "plasmonic_quality_−ε1/ε2_at_633_nm": 0.95, "colour_CIELAB": {"L*": 89, "a*": 0, "b*": -1, "C*": 1}, "sunlight_absorbed_by_an_opaque_piece_percent": 23, "daylight_through_a_10_nm_film_percent": 24, "width_of_hyperbolic_range_eV": 0.0, "absorption_of_a_small_sphere_in_water_um2_per_um3": {"400 to 700 nm": 16, "700 to 1350 nm": 3.4}, "mean_interband_ε2_from_800_to_2500_nm": 33}, "structure": {"cell": {"a": 8.472, "b": 4.889, "c": 6.876, "beta": 90.18}, "sites": [["Ca", "2a", 0, 0, 0], ["Mg", "2c", 0, 0, 0.5], ["Cd", "4i", 0.3331, 0, 0.7326], ["Cd", "4i", 0.3338, 0, 0.2674]], "relaxed_in": "r²SCAN", "starting_structure": "a calculated one from the Alexandria database"}, "ground_state": {"method": "r²SCAN", "program": "dft", "energy_above_hull_meV_per_atom": 23, "magnetic_order": "none"}, "notes_on_the_results": {"notes": ["The free electrons' plasma energy is 6.32 eV (6.5 along c, 6.2 along a and 6.2 along b). With the transitions between bands, the lowest plasmon lies at 8.55 eV, where the mean ε₁ rises through zero and ε₂, with the free electrons' part, is 0.39.", "Up to 8 eV, the mean ε₂ of the transitions between bands has a local peak of 38 at 1.3 eV. It is already over 1 at 0.3 eV, the lowest energy that is looked at, so no onset is given. A clear window, in which it stays under 1 just above the plasmon, is looked for only where the plasmon lies under 5 eV.", "At 633 nm, by axis, ε is −20 + 19i along a, −20 + 19i along b and −11 + 16i along c. Depending on the polarisation, the reflectance runs from 66 to 76%, a contrast of 10 points.", "The absorption of a small sphere of it in water has no strong, clear peak between 0.5 and 5 eV, but rises to 187 μm² per μm³ by 5 eV. The sphere's plasmon needs ε₁ near −3.5 and a small ε₂.", "The remaining notes are on the crystal's structure and ground state.", "The crystal's structure is within 0.1 Å of space group P6/mmm."]}, "run_times": {"this_property": ["r²SCAN single point with independent-particle optics (6 atoms, 400 k-points, 98 bands, k·p interpolation between the k-points): 97 s on 4 vCPUs (Intel Xeon)."]}}